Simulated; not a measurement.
{"formula": "Pd4CuAu3", "space_group": "I4/mmm", "property": "orbital make-up of the electronic states", "method": {"name": "r²SCAN, with Löwdin's projections of the states", "program": "our DFT code", "known_error": "In our tests on 61 crystals, our DFT code and VASP agreed within 0.05 eV on a centre and 1 point on a share nine times in ten, but another choice of orbitals often changes a share by 10 to 60% of itself, and typically moves a centre by 0.1 eV, or by 0.3 for an early metal's d and 0.7 for a metal's p."}, "notes": ["Our DFT code projects the states on free atoms' orbitals, made orthogonal by Löwdin's method, and our own script averages over energy, so counts and shares are approximate.", "A shell's centre is the mean energy of the middle 80% of its filled states, over all its element's atoms, and its marks are the means around their 10% and 90% points. Its count includes its share of the bonds, so a formally empty shell has one too.", "Energies are from the Fermi level, and states are counted down to −12 eV. A shell may have gaps between its marks, so its centre is a mean and needn't be a level. Weight in a distant band can pull a mark far out, and the centre too.", "Densities of states are of both spins, and are converged to about 5%, except beside narrow peaks and in dips. Those at the Fermi level are averaged over about 0.1 eV, so beside a steep edge they take in its tail.", "The rest of the states lies in shells that aren't named, such as most elements' outer s, or in no orbital, as between the atoms. Most metals' empty p shells aren't projected on, so their neighbours' counts and shares take in part of that weight.", "These states are calculated without spin–orbit coupling, which would split Au 5d."], "structure": {"cell": {"a": 3.96, "c": 15.802}, "sites": [["Pd", "8g", 0, 0.5, 0.1203], ["Cu", "2a", 0, 0, 0], ["Au", "2b", 0, 0, 0.5], ["Au", "4e", 0, 0, 0.25]], "relaxed_in": "r²SCAN", "starting_structure": "a calculated one from the Alexandria database"}, "values": {"filled_shells": {"Pd 4d": {"electrons_per_atom": 9.4, "centre_eV": -2.16, "lower_mark_eV": -4.8, "upper_mark_eV": -0.5}, "Cu 3d": {"electrons_per_atom": 9.8, "centre_eV": -1.94, "lower_mark_eV": -3.4, "upper_mark_eV": -0.8}, "Au 5d": {"electrons_per_atom": 9.7, "centre_eV": -4.1, "lower_mark_eV": -5.7, "upper_mark_eV": -1.4}}, "states_at_the_fermi_level_per_eV_per_atom": 0.49, "mean_states_per_eV_per_atom_in_ranges_from_the_fermi_level": {"−1.5 to 0 eV": 1.83, "−0.3 to 0 eV": 0.94, "0 to 0.3 eV": 0.44, "0 to 1.5 eV": 0.29}, "shares_at_the_fermi_level_percent": {"Pd 4d": 62, "Au 5d": 11, "Cu 3d": 5, "the rest": 22}, "states_at_the_fermi_level_per_eV_per_atom_of_its_element": {"Pd 4d": 0.61, "Cu 3d": 0.18, "Au 5d": 0.15}}, "ground_state": {"method": "r²SCAN", "program": "our DFT code", "energy_above_hull_meV_per_atom": 20, "magnetic_order": "none"}, "notes_on_the_results": {"notes": ["Within 1.5 eV of the Fermi level the density of states, per eV and atom and averaged over about 0.1 eV, is highest (2.44) at −1.10 eV. Within 1.5 eV of the Fermi level it is lowest (0.22) at +0.50 eV."]}, "run_times": {"this_property": ["Our DFT code, r²SCAN single point with density of states (8 atoms, 9×9×9 k-mesh, 17×17×17 k-mesh for the density of states): 20 s on 16 vCPUs (AMD EPYC)."]}}